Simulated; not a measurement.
{"formula": "Zr4C3P", "space_group": "P6_3/mmc", "property": "plasma frequency and Fermi velocity", "method": {"name": "r²SCAN", "program": "The DFT code and BoltzTraP2 26.3.1", "known_error": "In our tests on 28 metals, its plasma frequencies missed the measured ones by 13% in the median and were mostly too high, most of all in the magnets Fe and FeSn, at 1.7 and 2.6 times the measured."}, "notes": ["BoltzTraP2 interpolated the bands from 560 irreducible k-points. The sums over the Fermi surface are at 300 K, without spin–orbit coupling. The plasma frequency is Drude's, unscreened. All electrons are taken to have one mean free path λ, which isn't calculated. Correlations that make electrons heavier are left out."], "values": {"plasma_frequency_eV": 3.72, "rms_fermi_velocity_1e5_m_per_s": 6.43, "resistivity_times_mean_free_path_1e-16_ohm_m2": 22.9, "lowest_plasma_frequency_eV": 1.6, "highest_plasma_frequency_eV": 4.41, "resistivity_times_mean_free_path_along_best_axis_1e-16_ohm_m2": 16.2, "resistivity_times_mean_free_path_along_worst_axis_1e-16_ohm_m2": 130}, "structure": {"cell": {"a": 3.405, "c": 22.988}, "sites": [["Zr", "4e", 0, 0, 0.1714], ["Zr", "4f", "1/3", "2/3", 0.057], ["C", "2a", 0, 0, 0], ["C", "4f", "1/3", "2/3", 0.6192], ["P", "2c", "1/3", "2/3", 0.25]], "relaxed_in": "r²SCAN", "starting_structure": "a calculated one from the Open Quantum Materials Database"}, "ground_state": {"method": "r²SCAN", "program": "dft", "energy_above_hull_meV_per_atom": 6, "magnetic_order": "none"}, "notes_on_the_results": {"notes": ["The plasma frequency is 4.41 eV in the ab plane and 1.60 along c, with a root mean square of 3.72. On their own k-mesh, these sums have 0.18 states per eV and atom at the Fermi level.", "The resistivity times λ is 16.2 × 10⁻¹⁶ Ω m² in the ab plane and 130 along c, with a harmonic mean of 22.9."]}, "run_times": {"this_property": ["r²SCAN single point with band energies, 7 runs (16 atoms, 288 k-points): from 5 s (bands at 48 k-points) to 24 s (bands at 320 k-points) on 16 vCPUs (AMD EPYC), summing to 1.8 min.", "BoltzTraP2, band interpolation and Boltzmann transport, 4 runs (16 atoms): from 4 s (7 bands, 48 irreducible k-points) to 7 s (8 bands, 560 irreducible k-points) on 4 vCPUs (Intel Xeon), summing to 21 s.", "Together these used 30 vCPU-minutes."]}}